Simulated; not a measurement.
{"formula": "CaIrZn2", "space_group": "Cmcm", "property": "plasma frequency and Fermi velocity", "method": {"name": "r²SCAN", "program": "The DFT code and BoltzTraP2 26.3.1", "known_error": "In our tests on 28 metals, its plasma frequencies missed the measured ones by 13% in the median and were mostly too high, most of all in the magnets Fe and FeSn, at 1.7 and 2.6 times the measured."}, "notes": ["BoltzTraP2 interpolated the bands from 1576 irreducible k-points. The sums over the Fermi surface are at 300 K, without spin–orbit coupling. The plasma frequency is Drude's, unscreened. All electrons are taken to have one mean free path λ, which isn't calculated. Correlations that make electrons heavier are left out."], "caution": "The crystal's structure or ground state is in some doubt; see the notes after the results.", "values": {"plasma_frequency_eV": 4.14, "rms_fermi_velocity_1e5_m_per_s": 5.13, "resistivity_times_mean_free_path_1e-16_ohm_m2": 16.7, "lowest_plasma_frequency_eV": 3.21, "highest_plasma_frequency_eV": 4.69, "resistivity_times_mean_free_path_along_best_axis_1e-16_ohm_m2": 14.6, "resistivity_times_mean_free_path_along_worst_axis_1e-16_ohm_m2": 20.5}, "structure": {"cell": {"a": 4.176, "b": 10.26, "c": 7.055}, "sites": [["Ca", "4c", 0, 0.066, 0.25], ["Ir", "4c", 0, 0.7827, 0.25], ["Zn", "8f", 0, 0.345, 0.0602]], "relaxed_in": "r²SCAN", "starting_structure": "a calculated one from the Open Quantum Materials Database"}, "ground_state": {"method": "r²SCAN", "program": "dft", "energy_above_hull_meV_per_atom": 66, "magnetic_order": "none"}, "notes_on_the_results": {"notes": ["The plasma frequency is 4.69 eV along c, 4.38 along a and 3.21 along b, with a root mean square of 4.14. On their own k-mesh, these sums have 0.47 states per eV and atom at the Fermi level.", "The resistivity times λ is 14.6 × 10⁻¹⁶ Ω m² along c, 16.1 along a and 20.5 along b, with a harmonic mean of 16.7.", "The remaining notes are on the crystal's structure and ground state.", "The crystal lies 66 meV per atom above another structure of this formula, one built by analogy with a form of CaIrGa₂, in space group Pnma."]}, "run_times": {"this_property": ["r²SCAN single point with band energies (8 atoms, 288 k-points, bands at 102 k-points): 25 s on 4 vCPUs (AMD EPYC).", "r²SCAN single point with band energies, 6 runs (8 atoms, 288 k-points): from 9 s (bands at 228 k-points) to 31 s (bands at 1,576 k-points) on 16 vCPUs (AMD EPYC), summing to 1.9 min.", "BoltzTraP2, band interpolation and Boltzmann transport, 4 runs (8 atoms, 6 bands): from 7 s (630 irreducible k-points) to 15 s (1,576 irreducible k-points) on 4 vCPUs (Intel Xeon), summing to 42 s.", "Together these used 35 vCPU-minutes."]}}